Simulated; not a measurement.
{"formula": "LuTaO4", "space_group": "C2/c", "property": "point defect", "of": {"defect": "interstitial O"}, "method": {"name": "r²SCAN supercell at one k-point, searched from several starting structures in PBEsol, relaxed in VASP, given its energies by single points in our DFT code, corrected for its size, and set against HSE06's band edges", "program": "VASP 6.6.1 for the supercells' structures, with our DFT code for their energies, our DFT code for the band edges and the permittivity, and pydefect 0.10.1 for the correction", "known_error": "This sort of defect wasn't checked systematically, but donors' levels deeper than 0.1 eV were 0.4 eV from measured ones on average, and anion vacancies' 0.6 eV; formation energies were 0.5 eV off for Schottky and Frenkel pairs, nearly all in halides, and a like calculation of neutral oxygen vacancies was 0.8 eV off. All those tests but the oxygen vacancies' had VASP's energies for the supercells, and not our DFT code's. The cells weren't relaxed again in our DFT code, which would usually change the energies only slightly. A capture's relaxation and emission peak are more sensitive to that."}, "notes": ["Charges from +2 to −2 were calculated, in a supercell of 60 atoms whose images lie 9.7 Å apart. There, at one mean-value k-point, away from Γ, VASP relaxed 17 defect structures with PBEsol, and then, with r²SCAN, the best at each charge that the defect held. A relaxation stops, often at its first step in the second functional, once it is predicted to gain under 4 meV more in the first or 8 meV in the second, and that gain is counted. One that runs out of steps may have up to 50 meV left. The size correction (after Kumagai and Oba) uses a static permittivity of 14 to 29 by axis.", "The remaining notes are on the crystal's structure and ground state.", "In a wide-gap oxide of Ti, V, Nb, Ta, Mo or W, the gap in r²SCAN is typically 0 to 15% below the measured edge of absorption, by our tests."], "caution": "Some of these results are doubtful; see the notes after them.", "structure": {"cell": {"a": 6.918, "b": 10.831, "c": 5.025, "beta": 131.04}, "sites": [["Lu", "4e", 0, 0.1314, 0.25], ["Ta", "4e", 0, 0.6033, 0.25], ["O", "8f", 0.1612, 0.2887, 0.6608], ["O", "8f", 0.246, 0.4684, 0.2173]], "relaxed_in": "r²SCAN", "starting_structure": "a calculated one from the Materials Project"}, "values": {"host_band_gap_eV": 5.72, "stable_charges": [2, 1, 0, -2], "further_charges_may_be_stable": true, "transition_levels": [{"charges": "+2/+1", "above_valence_band_eV": 0.52, "below_conduction_band_eV": 5.2}, {"charges": "+1/0", "above_valence_band_eV": 0.88, "below_conduction_band_eV": 4.83}, {"charges": "0/-2", "above_valence_band_eV": 2.8, "below_conduction_band_eV": 2.92}], "formation_energy_with_fermi_level_at_valence_band_top_eV": {"+2": 1.36, "+1": 1.88, "0": 2.77, "-1": 5.64, "-2": 8.37}, "formation_energy_with_fermi_level_in_mid_gap_eV": 2.65, "growth_for_these_energies": {"favours_the_defect": "most", "chemical_potentials_from_elements_at_0_K_eV": {"O": -1.1}, "in_equilibrium_with": ["O₂ gas at 1000 K and 1 bar"]}, "opposite_growth": {"chemical_potentials_from_elements_at_0_K_eV": {"O": -4.61}, "in_equilibrium_with": ["elemental Ta", "solid Lu₃TaO₇ (structure by analogy)"], "adds_to_formation_energy_eV": 3.51}, "unpaired_electrons": {"+2": 0, "+1": 1, "0": 0, "-2": 0}, "capture_of_a_carrier": {"charge_before": -1, "captures": "hole", "zero_phonon_line_eV": 2.88, "relaxation_energy_eV": 1.94, "mean_phonon_energy_meV": 29, "huang_rhys_factor": 65.9, "classical_barrier_to_nonradiative_capture_eV": 0.11, "emission_peak_if_radiative_eV": 0.93, "emission_width_at_300_K_eV": 0.79}}, "ground_state": {"method": "r²SCAN", "program": "our DFT code", "energy_above_hull_meV_per_atom": 0, "magnetic_order": "none"}, "notes_on_the_results": {"notes": ["Aligned by the mean electrostatic potential, HSE06's valence-band top lies 0.74 eV below r²SCAN's, and its conduction-band bottom 0.37 eV above r²SCAN's, whose gap is 4.60 eV with the supercell's settings. These values leave out spin–orbit coupling, which narrows the ground state's gap by 0.05 eV. Unless it is said below, a deep level stays put while those edges move, so its depth changes by that edge's shift.", "The formation energies and levels are from single points in our DFT code with r²SCAN, at the same k-point, on the structures that VASP relaxed: the perfect cell's and the defect's at charges of +2, +1, 0, −1 and −2, and also as the trapped hole distorts it. The elements' energies are our DFT code's too, as the chemical potentials are. The structures, the spins, the orbitals that decide which states count and the relaxation that follows a capture are VASP's. So are r²SCAN's own gap and band edges above, and the energy by which the perfect crystal traps a carrier, which therefore compares only roughly with the energies here.", "The level (0/−2) takes more than one electron at once, but there the charge −1 lies 0.07 eV higher, so near that a negative U isn't shown.", "At a charge of −2, it has 1 Ta at 2.01 Å, 3 O at 2.26 to 2.40 Å and 3 Lu at 2.33 to 2.42 Å, and one O atom has moved 0.8 Å away from it. At a charge of 0, it has 1 O at 1.50 Å. At a charge of +1, with one unpaired electron and 71% of the atoms' spin on three O, it has 1 O at 1.44 Å. At a charge of +2, it has 2 O at 1.44 to 1.51 Å.", "From its element at 0 K, whatever else that would form, it costs 1.10 eV less.", "At a charge of −1 the defect can capture a hole from the valence-band top, which frees 2.88 eV. The atoms then move, by 4.0 amu^½ Å in mass-weighted distance, and give 1.94 eV to phonons, so the emission peaks at 0.93 eV. Of that relaxation, 0.33 eV is the correction for the cell's size, mostly for the ions' polarisation beyond it. The motion and its forces are only those within the cell. By the forces that set off that motion, the phonons' mean energy is 29 meV, and so the Huang–Rhys factor is 66. That makes the band 0.56 eV wide at half its height in the cold, and 0.79 eV at 300 K. The two states' parabolas cross 0.11 eV up, which is the classical barrier to capture without light. Any error in HSE06's gap passes into these energies. This capture is at the level (0/−1), 2.88 eV above the valence-band top and 2.84 eV below the conduction-band bottom. That isn't among the levels above, since the state at a charge of −1 misses being stable by 0.07 eV where it comes nearest. In that state, with one unpaired electron and 84% of the atoms' spin on two O, it has 2 Ta at 1.99 to 2.16 Å, 3 O at 2.00 to 2.33 Å and 1 Lu at 2.33 Å, and one O atom has moved 0.8 Å away from it. Stiff modes rule the phonons' mean energy, so the Huang–Rhys factor is a lower bound. The hole is taken from its band's edge, though by this method it first traps itself in this crystal, by 0.37 eV, which would lower the zero-phonon line by as much. In our tests in GaN, this method's emission peaks were 0.15 to 0.9 eV too low.", "O₂ is taken as no richer than at 1000 K and 1 bar, and all else is at 0 K. With the Fermi level less than 1.54 eV below the conduction-band bottom its energy is below zero, so it would form until it had pushed the Fermi level back.", "The level (+2/+1) lies inside r²SCAN's own valence band, and would leave the gap if it moved with that edge to HSE06's. By this method, the last hole at a charge of +2 is bound hardly more deeply, if at all, than one that traps itself in the perfect crystal, which gains 0.37 eV with its self-interaction avoided. So it may belong or pass to the host, and that charge may not be stable. Each charge's spin was chosen in PBEsol, at a k-point that splits degenerate levels, so a higher one may be the true one. Only its likeliest places were calculated, so a lower one may have been missed. Only the nearest neighbours are listed, so longer bonds may be left out. In such a compound of Ta, HSE06's gap may be too wide as well as too narrow, and the levels' depths err with it. The edges' error also passes into the formation energies of charged states, and of those with a shallow or localised carrier.", "Another form of this crystal is 3 meV per atom lower, so this one may be unstable to a distortion that this supercell can't hold."]}, "run_times": {"this_property": ["Our DFT code, r²SCAN single point, 8 runs: from 8 s (12 atoms, 75 k-points) to 93 s (60 atoms, 1 k-point) on 4 vCPUs, summing to 5.3 min.", "Our DFT code, HSE06 single point with band energies (12 atoms, 45 k-points, bands at 4 k-points): 45 s on 16 vCPUs (AMD EPYC).", "Our DFT code, r²SCAN single point with band energies, 2 runs (12 atoms, 147 k-points): 12 s (bands at 4 k-points) and 17 s (bands at 15 k-points) on 4 vCPUs.", "Our DFT code, r²SCAN DFPT Γ-point phonons, permittivity and Born charges with their ground state (12 atoms, 75 k-points, further k-points of its own for the field's response): 20 s on 16 vCPUs (AMD EPYC).", "pydefect, finite-size charge corrections, 27 runs: 2 to 4 s each on 4 vCPUs, summing to 69 s.", "Its runs, timed or not, include those on the perfect crystal, and any on an element, but not those behind its hull of competing phases."]}}